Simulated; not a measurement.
{"formula": "W2Co21B6", "space_group": "Fm-3m", "property": "Bader charges", "method": {"name": "r²SCAN, with Bader's analysis of the density", "program": "our DFT code", "known_error": "In our tests on over 100 crystals, our DFT code's and VASP's mean charges of an element differed by 0.01 e in the median, and by about 0.3 e at most, in perchlorates, where our DFT code's match a calculation with all the electrons."}, "notes": ["Sites are numbered by element in the order of the structure's list, and are given only where an element's atoms differ by 0.05 e or more.", "A Bader charge is not an oxidation state: in a salt it's usually smaller, and in an alloy it also counts how the atoms share the space.", "Our own script averages the atoms' charges, and gives any maximum of the density on a bond between two like atoms of a non-metal or metalloid to those atoms.", "Electrons between the atoms, as in an electride, count as an atom's unless the density has a maximum there.", "The values leave out spin–orbit coupling.", "The remaining notes are on the crystal's structure and ground state.", "r²SCAN puts the magnetic metals Cr, Fe and Co too low in energy beside many of their compounds, so one that has been made can seem unstable, most of all where that element is among its competing phases.", "r²SCAN can give a metal moments that are too large, or that the real one lacks, and can choose the wrong order."], "values": {"mean_charges_e": {"W": 0.83, "Co": 0.05, "B": -0.45}, "charges_of_unlike_sites_e": {"Co1": 0.3, "Co2": -0.03, "Co3": 0.08}, "mean_basin_volumes_Å3": {"W": 14.0, "Co": 10.0, "B": 7.3}}, "structure": {"cell": {"a": 10.405}, "sites": [["W", "8c", 0.25, 0.25, 0.25], ["Co", "4a", 0, 0, 0], ["Co", "32f", 0.3822, 0.3822, 0.3822], ["Co", "48h", 0, 0.1713, 0.1713], ["B", "24e", 0.275, 0, 0]], "relaxed_in": "r²SCAN", "starting_structure": "a measured one from the Crystallography Open Database"}, "ground_state": {"method": "r²SCAN", "program": "our DFT code", "energy_above_hull_meV_per_atom": 23, "magnetic_order": "ferromagnetic"}, "run_times": {"this_property": ["Our DFT code, r²SCAN single point with Bader charges (29 atoms, 7×7×7 k-mesh, spin-polarised): 7.5 min on 16 vCPUs (AMD EPYC)."]}}